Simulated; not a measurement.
{"material": "amorphous SiO₂/largely crystalline HfO₂ with an oxide layer of 75% Zr and 25% Ti", "family": "dipole layers between amorphous silica and largely crystalline hafnia", "design": {"dopant": "Zr", "codopant": "Ti", "share": 25}, "added_cations_1e14_per_cm2": {"Ti": 1.81, "Zr": 5.44}, "method": "Learned potentials made this structure. NEP89 quenched the two films, and PET-MAD relaxed them, and then, with every mass set to 25 u, melted the middle of the stack at 5000 K, held it at 3200 K for 4.5 ps, cooled it to 1400 K in 9 ps and then to 100 K, and relaxed it. r²SCAN at 500 eV (PAW, Γ point, dipole correction) then relaxed it for up to 12 steps, towards 0.12 eV/Å. Atoms tagged 0 stayed where the potentials put them, and those tagged 2 moved as one body. The undoped stacks' and crystalline oxides' values were calculated beforehand in the DFT code, with the same PAW files. A threshold shift is the vacuum step of a blank, which is the same stack with a layer of HfO₂, less this stack's.", "check_against_measurements": "This method missed its check: for six elements, differences between mean shifts were 0.32 V off, where 0.25 was allowed and predicting no change gives 0.44. That supports a large change's direction, and not its size. The other quantities are unchecked. Measured with Ti alone, in other stacks: about +0.25 V for 1 nm of its oxide (Maeng et al., Applied Physics Letters 96, 082905, 2010). No measured shift was compared for Zr.", "limits": "There is no silicon channel, gate metal or fixed charge, and the layer was put at the interface by hand. The potentials have no explicit long-range electrostatics. PET-MAD's energies favour large dipoles more than r²SCAN's do, so it probably exaggerates differences between layers. The slab's free faces can set its gap. The melt's height is fixed by an assumed volume for each oxide, which the added thickness mostly repeats.", "note": "This is one small glass. Its step scatters from glass to glass by 0.6 to 1.2 V, depending on the layer, so only the mean of many is a prediction. A state's shares are as the DFT code divides it among the atoms, and another division would give other shares.", "zero_of_the_shifts": "The blank only adds HfO₂ to HfO₂, which should shift nothing, yet its vacuum step lies 0.26 ± 0.05 V from that of the stack with no layer, for an unknown cause. So the zero of these shifts is unsure by about that much, and those from the blank were mostly more negative than the measured ones. This layer's mean shift is negative from the blank and positive from the stack with no layer, so the calculation doesn't show which way it moves a threshold.", "threshold_shift_of_all_cells_V": {"mean": -0.047, "standard_error": 0.061, "cells": 127, "mean_from_the_stack_with_no_layer": 0.218}, "r2SCAN": {"vacuum_step_hafnia_less_silica_eV": -0.928, "slab_gap_eV": 3.891, "highest_filled_state_shares": {"O": 0.95, "Si": 0.0, "Hf": 0.05, "Zr": 0.0, "Ti": 0.0}, "lowest_empty_state_shares": {"O": 0.24, "Si": 0.0, "Hf": 0.09, "Zr": 0.08, "Ti": 0.58}, "threshold_shift_V": -0.631, "largest_force_left_eV_per_angstrom": 0.047, "dopants": {"Ti": {"effective_coordination_number": 4.64, "oxygen_bond_angstrom": 1.878, "share_of_its_oxygens_on_Si": 0.11, "share_of_its_oxygens_on_Hf": 0.67}, "Zr": {"effective_coordination_number": 5.36, "oxygen_bond_angstrom": 2.076, "share_of_its_oxygens_on_Si": 0.23, "share_of_its_oxygens_on_Hf": 0.73}}, "Si_O_Si_bridges": 42, "oxygens_on_one_Si": 12, "O_O_bonds": 0}, "structure_from_the_learned_potentials": {"cell_angstrom": [10.5, 10.5, 29.0], "elements": "O O Si O O O O Si Si O O Si O O O Si O O Si Si Si O O Si O O O Si O O Si Si O O O O O Si Si O O O Si Si O O Si O O Si O O O O O O O O O Si O Si Si O O O O Si Si O O Si O Hf O Hf O Hf Hf O O Hf Hf O O O O Hf O O O O O O O Hf O Hf O Hf O Hf O O Hf O O Hf O O O Hf O Hf O O O O O Hf O O O Hf O O O O Hf Hf O Hf Hf Hf O O O Hf O O O O O Hf O Zr Ti O O O O O O O O O Zr O Zr O O Zr O O Ti Zr O Zr", "tags": "011101000101001110010010000011001100010010101110111010100001101011110111112211121121222211222112111112122111222222221111121112121221121222211222111111111111111111111111", "positions_angstrom": [[2.293, 9.936, 7.173], [8.082, 0.474, 9.717], [5.387, 7.863, 12.101], [2.742, 5.609, 10.573], [10.026, 10.475, 7.379], [9.624, 8.814, 11.426], [7.614, 9.796, 6.07], [3.198, 8.731, 6.579], [0.568, 2.601, 8.646], [4.082, 9.803, 17.826], [9.346, 1.275, 5.282], [5.268, 0.378, 12.168], [1.461, 1.271, 8.654], [9.196, 4.045, 5.413], [5.47, 3.553, 12.429], [6.542, 6.389, 9.78], [6.968, 8.291, 12.287], [6.15, 9.936, 8.225], [1.002, 10.329, 8.073], [6.914, 3.829, 11.756], [3.392, 6.002, 7.455], [3.493, 7.612, 7.732], [5.335, 7.163, 10.609], [0.441, 7.893, 5.779], [5.853, 1.203, 6.264], [0.282, 7.858, 7.42], [1.754, 5.787, 7.522], [6.083, 5.442, 6.721], [7.875, 7.316, 10.027], [5.622, 0.391, 10.619], [0.398, 6.431, 8.231], [9.341, 2.633, 6.202], [6.803, 5.039, 10.677], [3.637, 3.172, 10.656], [2.081, 8.043, 5.507], [0.166, 2.857, 7.104], [4.703, 9.292, 6.097], [2.964, 4.261, 9.7], [6.062, 10.117, 6.609], [10.09, 9.16, 5.198], [2.95, 3.542, 13.324], [6.029, 2.026, 8.724], [6.351, 6.745, 17.204], [9.2, 10.286, 5.973], [0.873, 9.411, 9.45], [1.504, 3.772, 9.225], [0.71, 9.02, 10.99], [9.614, 5.577, 7.635], [9.463, 1.097, 11.989], [3.964, 2.946, 12.239], [9.829, 2.451, 9.67], [6.267, 6.156, 8.164], [4.449, 7.17, 13.229], [4.55, 5.86, 6.254], [6.466, 0.814, 13.14], [10.116, 6.56, 5.267], [7.469, 5.895, 5.948], [5.995, 3.833, 6.725], [8.076, 2.392, 7.182], [6.508, 0.58, 9.327], [4.59, 9.348, 12.19], [9.087, 5.544, 6.058], [8.806, 1.632, 10.625], [3.85, 4.76, 8.425], [1.601, 7.704, 11.513], [0.647, 5.153, 12.096], [4.005, 1.335, 12.475], [1.325, 6.15, 11.071], [6.465, 2.39, 7.207], [7.555, 2.612, 10.943], [0.324, 6.454, 9.809], [8.345, 7.765, 11.537], [0.981, 10.036, 18.19], [8.162, 0.914, 19.607], [4.536, 0.662, 21.793], [8.028, 1.924, 23.372], [9.339, 8.796, 14.428], [2.433, 8.618, 18.351], [1.118, 5.786, 19.595], [6.274, 3.075, 23.801], [3.267, 1.822, 15.82], [3.433, 6.254, 15.38], [9.775, 4.509, 22.27], [8.292, 3.252, 16.233], [4.536, 5.911, 21.788], [9.782, 0.633, 23.746], [1.025, 0.667, 21.788], [4.53, 7.171, 23.369], [2.718, 4.585, 20.106], [9.015, 0.799, 14.953], [9.784, 8.324, 23.799], [8.032, 8.64, 21.986], [4.533, 8.638, 21.98], [6.275, 10.408, 20.048], [5.833, 2.641, 15.62], [4.529, 1.924, 23.372], [6.309, 4.81, 20.207], [4.495, 5.644, 19.619], [8.836, 6.532, 12.419], [6.456, 3.423, 17.385], [7.29, 2.5, 18.849], [1.026, 1.924, 23.371], [9.906, 1.974, 19.516], [1.025, 3.391, 21.979], [1.028, 7.174, 23.366], [2.683, 1.875, 19.201], [2.991, 6.958, 19.335], [10.158, 4.05, 16.441], [6.285, 0.633, 23.744], [4.528, 3.385, 21.977], [2.778, 5.882, 23.731], [9.781, 9.761, 22.272], [8.024, 5.917, 21.789], [2.777, 4.504, 22.267], [8.026, 3.39, 21.981], [1.02, 5.915, 21.786], [1.117, 2.739, 16.77], [9.782, 9.98, 20.213], [5.673, 7.002, 18.66], [8.274, 9.513, 16.065], [2.831, 9.862, 20.126], [2.779, 8.322, 23.797], [0.48, 5.213, 17.826], [4.449, 0.524, 19.503], [9.748, 4.937, 20.147], [6.279, 5.882, 23.745], [7.336, 5.408, 17.63], [6.279, 8.323, 23.802], [2.797, 8.784, 13.393], [6.284, 9.757, 22.275], [8.036, 0.666, 21.79], [0.975, 0.873, 19.671], [8.014, 5.754, 19.655], [6.277, 4.508, 22.272], [2.811, 4.517, 15.925], [9.776, 3.075, 23.799], [2.779, 0.632, 23.739], [8.03, 7.171, 23.373], [2.778, 3.073, 23.797], [2.028, 6.99, 14.096], [0.212, 3.644, 14.515], [1.031, 8.641, 21.975], [9.775, 5.883, 23.741], [2.782, 9.757, 22.272], [5.26, 6.252, 16.117], [3.099, 2.993, 17.488], [1.919, 2.769, 14.715], [2.313, 7.476, 16.613], [0.675, 7.722, 19.239], [8.462, 7.606, 19.32], [6.648, 0.218, 15.77], [9.864, 5.884, 15.185], [7.9, 3.872, 13.107], [4.631, 4.327, 18.059], [8.503, 10.237, 17.985], [7.126, 7.984, 16.562], [10.316, 0.044, 13.538], [1.261, 9.354, 14.563], [7.374, 1.94, 14.607], [1.252, 1.357, 13.992], [4.897, 1.755, 17.895], [4.667, 0.373, 16.115], [9.869, 8.342, 16.919], [3.93, 9.576, 14.819], [9.716, 8.768, 18.746], [0.398, 7.694, 15.35], [1.403, 9.995, 12.074], [9.639, 5.006, 13.371]]}, "structure_after_r2SCAN": {"cell_angstrom": [10.5, 10.5, 29.0], "elements": "O O Si O O O O Si Si O O Si O O O Si O O Si Si Si O O Si O O O Si O O Si Si O O O O O Si Si O O O Si Si O O Si O O Si O O O O O O O O O Si O Si Si O O O O Si Si O O Si O Hf O Hf O Hf Hf O O Hf Hf O O O O Hf O O O O O O O Hf O Hf O Hf O Hf O O Hf O O Hf O O O Hf O Hf O O O O O Hf O O O Hf O O O O Hf Hf O Hf Hf Hf O O O Hf O O O O O Hf O Zr Ti O O O O O O O O O Zr O Zr O O Zr O O Ti Zr O Zr", "tags": "011101000101001110010010000011001100010010101110111010100001101011110111112211121121222211222112111112122111222222221111121112121221121222211222111111111111111111111111", "positions_angstrom": [[2.293, 9.936, 7.173], [8.06, 0.5, 9.72], [5.335, 7.942, 12.084], [2.718, 5.645, 10.553], [10.026, 10.475, 7.379], [9.572, 8.894, 11.339], [7.614, 9.796, 6.07], [3.198, 8.731, 6.579], [0.568, 2.601, 8.646], [4.029, 10.126, 17.698], [9.346, 1.275, 5.282], [5.248, 0.448, 12.157], [1.461, 1.271, 8.654], [9.196, 4.045, 5.413], [5.459, 3.596, 12.376], [6.5, 6.458, 9.768], [6.914, 8.396, 12.238], [6.15, 9.936, 8.225], [1.002, 10.329, 8.073], [6.894, 3.894, 11.704], [3.392, 6.002, 7.455], [3.493, 7.612, 7.732], [5.283, 7.218, 10.6], [0.441, 7.893, 5.779], [5.853, 1.203, 6.264], [0.282, 7.858, 7.42], [1.754, 5.787, 7.522], [6.083, 5.442, 6.721], [7.808, 7.418, 9.973], [5.59, 0.423, 10.605], [0.398, 6.431, 8.231], [9.341, 2.633, 6.202], [6.781, 5.118, 10.656], [3.623, 3.193, 10.623], [2.081, 8.043, 5.507], [0.166, 2.857, 7.104], [4.703, 9.292, 6.097], [2.938, 4.289, 9.692], [6.062, 10.117, 6.609], [10.09, 9.16, 5.198], [2.944, 3.68, 13.248], [6.029, 2.026, 8.724], [6.305, 6.975, 16.998], [9.2, 10.286, 5.973], [0.879, 9.418, 9.429], [1.485, 3.786, 9.222], [0.663, 9.079, 10.969], [9.614, 5.577, 7.635], [9.429, 1.197, 11.953], [3.948, 3.008, 12.205], [9.808, 2.478, 9.634], [6.267, 6.156, 8.164], [4.408, 7.273, 13.236], [4.55, 5.86, 6.254], [6.453, 0.914, 13.093], [10.116, 6.56, 5.267], [7.469, 5.895, 5.948], [5.995, 3.833, 6.725], [8.076, 2.392, 7.182], [6.489, 0.585, 9.325], [4.548, 9.426, 12.163], [9.087, 5.544, 6.058], [8.769, 1.692, 10.587], [3.85, 4.76, 8.425], [1.577, 7.784, 11.465], [0.638, 5.262, 12.126], [3.978, 1.402, 12.466], [1.316, 6.221, 11.067], [6.465, 2.39, 7.207], [7.535, 2.696, 10.872], [0.302, 6.461, 9.803], [8.286, 7.876, 11.475], [0.924, 10.355, 18.019], [8.089, 1.226, 19.442], [4.461, 1.026, 21.631], [7.953, 2.288, 23.21], [9.332, 8.987, 14.325], [2.381, 8.943, 18.205], [1.055, 6.133, 19.447], [6.199, 3.439, 23.639], [3.165, 2.087, 15.781], [3.411, 6.467, 15.25], [9.699, 4.874, 22.108], [8.197, 3.482, 16.104], [4.46, 6.276, 21.626], [9.706, 0.997, 23.584], [0.95, 1.031, 21.627], [4.455, 7.535, 23.207], [2.648, 4.915, 19.917], [8.984, 1.012, 14.883], [9.709, 8.689, 23.637], [7.956, 9.004, 21.824], [4.458, 9.003, 21.819], [6.207, 10.736, 19.902], [5.739, 2.841, 15.49], [4.454, 2.288, 23.21], [6.23, 5.17, 20.05], [4.422, 5.992, 19.456], [8.778, 6.635, 12.342], [6.358, 3.7, 17.239], [7.211, 2.823, 18.716], [0.951, 2.288, 23.209], [9.825, 2.287, 19.29], [0.95, 3.755, 21.817], [0.952, 7.539, 23.204], [2.633, 2.193, 19.128], [2.922, 7.319, 19.258], [10.078, 4.288, 16.4], [6.21, 0.998, 23.582], [4.453, 3.75, 21.815], [2.703, 6.246, 23.569], [9.706, 10.126, 22.111], [7.949, 6.281, 21.627], [2.702, 4.869, 22.105], [7.951, 3.754, 21.819], [0.945, 6.279, 21.624], [1.046, 3.012, 16.768], [9.718, 10.321, 20.056], [5.557, 7.3, 18.404], [8.225, 9.748, 15.942], [2.751, 10.191, 19.974], [2.703, 8.686, 23.635], [0.426, 5.562, 17.671], [4.375, 0.847, 19.37], [9.688, 5.259, 19.986], [6.204, 6.246, 23.583], [7.306, 5.684, 17.487], [6.203, 8.688, 23.641], [2.735, 9.002, 13.361], [6.209, 10.121, 22.113], [7.961, 1.03, 21.628], [0.896, 1.195, 19.491], [7.956, 6.062, 19.502], [6.202, 4.873, 22.11], [2.726, 4.754, 15.781], [9.701, 3.44, 23.637], [2.703, 0.997, 23.578], [7.955, 7.536, 23.211], [2.702, 3.438, 23.635], [1.954, 7.213, 14.02], [0.15, 3.822, 14.503], [0.956, 9.006, 21.813], [9.7, 6.247, 23.579], [2.706, 10.122, 22.11], [5.273, 6.383, 15.906], [3.024, 3.308, 17.433], [1.876, 2.995, 14.65], [2.324, 7.721, 16.512], [0.62, 8.059, 19.103], [8.376, 7.916, 19.177], [6.614, 0.48, 15.725], [9.8, 6.084, 15.105], [7.867, 3.956, 13.052], [4.556, 4.648, 17.915], [8.43, 10.509, 17.848], [7.073, 8.207, 16.344], [10.311, 0.243, 13.52], [1.245, 9.581, 14.572], [7.333, 2.151, 14.534], [1.246, 1.573, 13.896], [4.832, 2.092, 17.788], [4.623, 0.683, 16.0], [9.801, 8.596, 16.818], [3.907, 9.849, 14.728], [9.64, 9.072, 18.618], [0.359, 7.886, 15.293], [1.341, 10.085, 12.037], [9.576, 5.148, 13.333]]}, "run_times": ["melt and quench of 2 cells with the learned potential PET-MAD, 64 runs (168 atoms): 2,771 to 4,837 s each on 4 vCPUs (AMD EPYC, Intel Xeon).", "r²SCAN relaxation, 128 runs (168 atoms): 106 to 725 s each on 16 vCPUs (AMD EPYC, Intel Xeon).", "HSE06 single point, 4 runs (168 atoms): 511 to 561 s each on 16 vCPUs (AMD EPYC)."]}